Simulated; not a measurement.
{"material": "amorphous As₂₄Se₃₉Te₃₇", "family": "selector and phase-change alloys", "design": {"base": "Se", "second": "As", "second_percent": 24, "third": "Te", "third_percent": 37, "fourth": null, "fourth_percent": 0}, "nominal_atomic_percent": {"As": 24.0, "Se": 39.0, "Te": 37.0}, "method": "One cell of this glass, which learned potentials quenched from the melt and DFT then relaxed. One cell's values scatter about the glass's. The melts were cooled under a load, which was chosen to bring six trial glasses near their measured densities. So fast a quench leaves more disorder than a real glass has, and the composition may really crystallise or unmix. VASP then calculated the cells in r²SCAN+rVV10 at one k-point, without spin. A cell counts as relaxed if no force is over 0.15 eV/Å. A learned potential proposes how the ions follow a strain or a field, and directions in which it slides are pinned. That can leave one cell's modulus a fifth too high. The moduli are Voigt's averages, an upper bound. Neighbours are counted within 0.4 Å of the sum of their covalent radii but not across four-membered rings, and their means are over the atoms. The mean bond length averages each kind of bond's median. The formation energy is from the elements' crystals and molecules, whose runs had their own cutoff and k-meshes, with no correction. The electrons' responses are plain r²SCAN's. The spectrum is of independent electrons on a finer mesh, with the empty bands raised by HSE06's shift. Tauc's line is fitted where α is 100,000 to 400,000 per cm. The index is at 1550 nm, from that spectrum alone. The index leaves out the defects' absorption, below the Tauc gap or under 0.25 eV in r²SCAN. A nearly gapless cell's index can be a fifth from the others'.", "check_against_measurements": {"summary": "Against measurements on chalcogenide films and glasses, this method's mean error, and its root-mean-square error in a change, were: density 3% low and 4% (32 cases, and 1 with no value); Young's modulus 14% low and 20% (32 cases); index 7% high and 11% (18 cases); dielectric constant κ 4% high and 24% (8 cases, and 2 with no value); Tauc gap 22% low and 29% (27 cases). Over amorphous materials of all sorts, they were 1% high and 2% for 50 bond lengths, and 1% high and 13% for 53 coordination numbers. Between like materials the Tauc gap did no better than predicting no change. There were too few cases to judge dielectric constant κ. No formation energy or thermal conductivity was compared.", "properties": {"density": {"bar": "met", "least_change_taken_as_resolved": "10%"}, "Young's modulus": {"bar": "missed, with an error in a change of 20%, against a bar of 13% and 44% for predicting no change", "least_change_taken_as_resolved": "22%"}, "refractive index": {"bar": "missed, with an error in a change of 11%, against a bar of 3.5% and 22% for predicting no change", "least_change_taken_as_resolved": "13%"}, "mean bond length": {"bar": "missed, with an error in a change of 2.7% among films, against a bar of 2% and 22% for predicting no change", "least_change_taken_as_resolved": "4%"}, "mean coordination number": {"bar": "missed, with an error in a change of 13% (15% among films), against a bar of 10% and 69% for predicting no change", "least_change_taken_as_resolved": "17%"}}, "failed": {"Tauc gap, between like materials": "an error in a change of 29%, against a bar of 9% and 24% for predicting no change"}}, "atoms_in_the_cell": {"As": 24, "Se": 39, "Te": 37}, "density_g_per_cm3": 4.938, "youngs_modulus_gpa": 16.755, "mean_coordination": 2.26, "mean_bond_length_angstrom": 2.568, "formation_energy_ev_per_atom": 0.045, "bulk_modulus_gpa": 13.494, "shear_modulus_gpa": 6.479, "failures": [], "structure_from_the_learned_potential": {"cubic_cell_side_angstrom": 14.727, "positions_angstrom": {"As": [[6.15, 5.086, 13.721], [8.932, 7.913, 0.41], [14.04, 14.459, 3.983], [10.639, 1.563, 11.262], [11.337, 10.738, 5.856], [1.465, 8.921, 11.195], [11.335, 8.472, 10.947], [10.623, 4.826, 1.402], [4.629, 8.048, 4.708], [5.362, 4.861, 2.377], [4.395, 0.033, 14.288], [10.565, 9.535, 14.084], [5.601, 10.741, 6.25], [12.215, 12.833, 1.804], [8.413, 6.4, 3.593], [1.554, 1.883, 1.136], [9.234, 9.151, 12.015], [2.672, 11.15, 4.453], [13.47, 1.347, 2.104], [2.239, 10.225, 0.133], [13.455, 3.631, 10.183], [12.763, 12.042, 8.897], [0.453, 10.107, 7.022], [10.5, 12.794, 12.055]], "Se": [[13.963, 9.964, 9.098], [10.63, 11.254, 8.115], [2.133, 13.992, 13.916], [11.09, 1.559, 2.513], [13.942, 11.782, 5.989], [11.914, 8.371, 6.126], [6.469, 7.04, 2.319], [13.35, 14.365, 0.369], [10.031, 7.856, 2.555], [4.133, 5.452, 0.382], [4.098, 12.586, 5.785], [8.872, 10.094, 5.394], [9.524, 5.749, 14.224], [8.802, 11.344, 11.163], [12.286, 8.157, 13.142], [4.295, 9.896, 3.161], [8.662, 8.114, 9.007], [3.963, 1.752, 1.182], [13.13, 10.89, 0.692], [12.89, 5.58, 0.925], [13.278, 5.083, 8.269], [3.112, 10.167, 10.006], [3.762, 9.179, 6.705], [6.745, 0.278, 3.24], [10.642, 2.61, 0.435], [6.245, 11.231, 8.501], [6.628, 7.061, 12.589], [12.022, 1.846, 9.35], [1.735, 3.973, 2.328], [12.543, 11.767, 11.342], [12.066, 4.644, 11.873], [14.226, 8.179, 5.784], [6.347, 4.805, 9.111], [8.705, 2.83, 10.533], [13.438, 5.992, 3.14], [10.007, 13.019, 0.833], [0.878, 10.501, 12.915], [7.109, 3.474, 1.444], [9.816, 14.236, 10.262]], "Te": [[1.506, 0.837, 12.031], [4.454, 9.061, 13.961], [7.812, 4.5, 7.007], [10.838, 14.342, 5.424], [7.023, 1.578, 12.068], [14.115, 9.62, 2.743], [9.269, 1.704, 6.51], [2.44, 6.654, 4.337], [1.444, 0.933, 8.314], [7.032, 12.203, 13.729], [3.169, 4.772, 6.31], [4.58, 13.894, 10.419], [6.396, 8.858, 9.758], [1.301, 5.911, 8.262], [2.077, 12.881, 2.477], [2.173, 13.013, 9.417], [10.162, 6.042, 10.739], [3.772, 2.372, 8.662], [7.866, 13.128, 4.568], [10.601, 5.244, 7.742], [5.259, 12.778, 1.07], [8.183, 7.676, 5.969], [5.198, 1.541, 6.42], [9.091, 11.392, 2.601], [7.019, 14.616, 7.573], [13.228, 0.957, 6.114], [10.838, 3.917, 5.254], [2.988, 7.135, 12.385], [1.087, 8.098, 1.195], [0.787, 3.058, 13.576], [14.544, 3.854, 4.058], [7.959, 2.57, 3.746], [4.958, 6.794, 8.229], [4.969, 3.343, 12.051], [4.841, 11.357, 12.054], [1.747, 4.87, 10.73], [1.849, 0.253, 4.253]]}}, "structure_relaxed_by_dft": {"cubic_cell_side_angstrom": 14.779, "positions_angstrom": {"As": [[6.261, 5.132, 13.835], [8.935, 8.018, 0.253], [14.009, 14.562, 3.99], [10.796, 1.815, 10.911], [11.737, 10.917, 5.946], [1.588, 8.821, 11.163], [11.416, 8.594, 10.841], [10.813, 4.957, 1.313], [4.602, 7.949, 4.633], [5.426, 4.742, 2.335], [4.647, 0.059, 14.396], [10.503, 9.711, 13.958], [5.599, 10.828, 6.185], [12.226, 12.572, 2.089], [8.541, 6.37, 3.347], [1.746, 1.642, 1.347], [9.265, 9.356, 11.807], [2.647, 10.982, 4.383], [13.461, 1.251, 2.005], [2.31, 10.23, 14.754], [13.586, 3.863, 10.118], [12.82, 12.243, 9.054], [0.637, 10.337, 7.225], [10.531, 13.143, 11.875]], "Se": [[14.171, 10.226, 9.269], [10.76, 11.337, 8.144], [2.421, 13.977, 13.996], [11.111, 1.614, 2.403], [14.004, 11.881, 6.053], [12.257, 8.6, 6.486], [6.521, 6.92, 2.164], [13.444, 14.017, 0.591], [9.978, 8.091, 2.459], [4.191, 5.461, 0.367], [3.972, 12.585, 5.665], [8.933, 9.76, 5.412], [9.695, 5.874, 14.185], [8.893, 11.588, 10.965], [12.298, 8.397, 13.087], [4.34, 9.798, 3.091], [8.688, 8.116, 8.915], [4.126, 1.733, 1.337], [12.786, 10.461, 1.024], [13.077, 5.711, 0.895], [13.756, 5.582, 8.407], [3.316, 9.937, 9.998], [3.856, 9.118, 6.645], [6.354, 0.186, 4.006], [10.744, 2.737, 0.351], [6.148, 11.288, 8.466], [6.805, 7.01, 12.563], [11.697, 2.796, 8.917], [1.843, 3.649, 2.72], [12.561, 11.952, 11.457], [12.302, 4.942, 11.854], [14.511, 8.387, 6.007], [6.133, 4.689, 9.28], [8.688, 2.933, 10.514], [13.574, 5.982, 3.173], [10.053, 12.94, 1.102], [1.054, 10.578, 12.775], [7.216, 3.366, 1.43], [10.267, 14.456, 9.875]], "Te": [[1.502, 0.679, 12.132], [4.611, 9.142, 13.899], [6.967, 3.898, 6.951], [10.991, 14.55, 5.467], [7.17, 1.557, 12.107], [14.421, 9.374, 2.731], [9.3, 1.704, 6.617], [2.304, 6.7, 4.258], [1.471, 0.894, 8.32], [7.227, 12.298, 13.674], [2.639, 4.967, 6.423], [4.752, 14.261, 10.355], [6.396, 8.605, 9.875], [1.439, 6.292, 8.601], [1.984, 12.559, 2.358], [2.33, 13.175, 9.539], [10.329, 6.15, 10.635], [3.492, 2.638, 9.048], [8.036, 13.205, 4.823], [9.718, 5.809, 7.263], [5.554, 12.861, 1.041], [7.9, 7.539, 5.736], [4.957, 1.823, 6.795], [8.902, 11.409, 2.821], [6.223, 14.062, 8.042], [13.416, 1.032, 6.214], [10.633, 3.871, 5.411], [3.011, 7.004, 12.496], [1.166, 8.038, 0.85], [0.695, 2.962, 13.628], [14.363, 3.688, 4.001], [7.803, 2.347, 3.76], [4.909, 6.764, 8.276], [5.067, 3.309, 12.287], [5.108, 11.219, 12.095], [1.587, 4.613, 11.455], [1.849, 0.119, 3.85]]}}, "run_times": ["melt and quench on a learned NEP in LAMMPS, and an anneal on PET-MAD-S 1.6, 6 runs (100 atoms): 795 to 1,303 s each on 4 vCPUs (AMD EPYC).", "r²SCAN+rVV10 relaxation in VASP, 6 runs (100 atoms): 1,507 to 2,677 s each on 16 vCPUs (AMD EPYC, Intel Xeon).", "r²SCAN response to a field in VASP, 4 runs (100 atoms): 2,767 to 6,241 s each on 16 vCPUs (AMD EPYC, Intel Xeon).", "r²SCAN+rVV10 elastic constants in VASP, 5 runs (100 atoms): 811 to 1,173 s each on 16 vCPUs (AMD EPYC).", "HSE06 levels in VASP, 4 runs (100 atoms): 128 to 252 s each on 16 vCPUs (AMD EPYC).", "r²SCAN optical spectrum in VASP, 4 runs (100 atoms): 564 to 1,049 s each on 16 vCPUs (AMD EPYC).", "r²SCAN+rVV10 force constants in VASP, 3 runs (100 atoms): 536 to 718 s each on 16 vCPUs (AMD EPYC, Intel Xeon).", "r²SCAN+rVV10 elastic constants in VASP, with no result: 1,368 s on 16 vCPUs (AMD EPYC)."]}